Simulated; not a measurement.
{"formula": "Rb2ScPuS4", "space_group": "P2/m", "property": "band gap", "method": {"name": "HSE06, without phonons or spin–orbit coupling", "program": "dft", "known_error": "We have no test on such magnets, and in our tests on four magnetic dioxides of actinides HSE06 missed the measured gap by 0.3 eV on average."}, "notes": ["Whether the gap is direct is judged in the zone of the magnetic cell, which is 4 times as large as the crystal's primitive cell and folds its bands.", "Spin–orbit coupling, which is left out, splits a partly filled f shell, and may change this gap markedly.", "The remaining notes are on the crystal's structure and ground state.", "A partly filled 5f shell has several states in r²SCAN, and a calculation can end in one that is up to 0.1 eV per atom above the lowest, with another gap and another ranking of the magnetic orders.", "r²SCAN puts the filled 5f levels of plutonium too high and the empty ones too low, so the real gap may be much wider than r²SCAN's.", "r²SCAN+rVV10 can choose the wrong magnetic order, or give one to a crystal that really has none."], "caution": "The crystal's structure or ground state is in some doubt; see the notes after the results.", "structure": {"cell": {"a": 6.959, "b": 3.984, "c": 7.9, "beta": 106.76}, "sites": [["Rb", "1a", 0, 0, 0], ["Rb", "1e", 0.5, 0.5, 0], ["Sc", "1f", 0, 0.5, 0.5], ["Pu", "1g", 0.5, 0, 0.5], ["S", "2m", 0.2141, 0, 0.6864], ["S", "2n", 0.2511, 0.5, 0.3077]], "relaxed_in": "r²SCAN+rVV10", "starting_structure": "a calculated one from the Alexandria database"}, "values": {"band_gap_eV": 2.24, "gap_type": "direct", "least_direct_gap_eV": 2.24, "band_gap_with_spin_orbit_eV": null}, "ground_state": {"method": "r²SCAN+rVV10", "program": "dft", "energy_above_hull_meV_per_atom": 19, "band_gap_eV": 0.87, "band_gap_with_spin_orbit_eV": 0.72, "magnetic_order": "antiferromagnetic"}, "notes_on_the_results": {"notes": ["HSE06 with spin–orbit coupling isn't set up here for magnets. The change that the coupling makes in r²SCAN+rVV10 would leave a gap of 2.09 eV, but what it does to this partly filled shell there needn't hold in HSE06.", "The remaining notes are on the crystal's structure and ground state.", "The ground state's moments on plutonium are the spins alone, without the orbital moments that spin–orbit coupling brings. The real moments on plutonium, and their order, may be quite different, or they may vanish.", "The ground state's band edges weren't searched for again with spin–orbit coupling, so its gap with that may be too wide."]}, "run_times": {"this_property": ["HSE06 single point with band energies, 2 runs (32 atoms, 15 k-points, bands at 7 k-points, spin-polarised): 16 to 18 min each on 32 vCPUs (AMD EPYC).", "PBEsol+U single point, 2 runs (32 atoms, 4 k-points, spin-polarised): 21 to 33 s each on 4 vCPUs (Intel Xeon).", "PBEsol+U search for the lowest filling of the orbitals (32 atoms, 4 k-points, spin-polarised, light settings): 3.2 min on 4 vCPUs (Intel Xeon).", "Together these used 18 vCPU-hours."]}}